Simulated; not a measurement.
{"material": "amorphous Ga₀.₆In₀.₄O₁.₅ on GaN", "family": "amorphous insulators on GaN and silicon carbide", "design": {"channel": "GaN", "host": "Ga", "guest": "In", "share": 0.4, "nitrogen": 0}, "what": "one periodic stack of amorphous Ga₀.₆In₀.₄O₁.₅ and GaN(0001), with two interfaces", "formula": "Ga150In20H18N120O84", "method": "Quenched from the melt with the learned potential PET-MAD, and partly relaxed in r²SCAN with the channel's inner planes held. The barriers use this stack's line-up, HSE06 edges for the channel, and dielectric-dependent PBE0 edges for the vibrating glass. The channel is two mirrored halves, whose backs are capped with hydrogen and face each other across a gap.", "check_against_measurements": {"summary": "Barriers for holes were compared with 18 photoemission values from three groups, mostly of simple oxides on GaN. A change of insulator within one group's values was 0.63 eV off, against 1.03 eV for predicting no change, but among the metal oxides alone it was hardly better than predicting no change. Barriers for electrons failed the same check (1.6 eV off, no better than no change), and oxynitrides, the interface's own dipole and the other properties are unchecked.", "properties": {"barrier for holes": {"bar": "missed, with an error in a change of 0.63 eV, where 0.5 was allowed and predicting no change gives 1.03", "least_change_taken_as_resolved": "0.65 eV"}}, "failed": {"barrier for electrons": "an error in a change of 1.63 eV, against a bar of 0.50 and 1.60 for predicting no change"}}, "known_limit": "Against 12 measured cases on GaN and SiC, ten of this method's conduction edges were within about 0.8 eV, as often high as low. MgO's was about 3 eV too low, and that of an oxide of Al and Ti 1.5 eV too high. So a change in the barrier for electrons between insulators was no better than predicting none.", "caveats": ["By our own rule, a cell is partly crystallised if its cations' strongest Bragg peak is over half a perfect crystal's. Glassy ones have 0.15 to 0.4 of it, and some lie between.", "The hybrid's gaps of these glasses can miss those of real films by about 2 eV either way. Silica's is 9.9 eV against a measured 8.9 (Afanas'ev and Stesmans, 2000), and MgO's barriers on GaN are 2.3 eV for holes and 0.1 for electrons, against a measured 1.2 and 2.8 (Supardan and colleagues, 2019)."], "against_photoemission": "This very pair wasn't compared. In the check's Ga₂O₃ on GaN, the insulator's conduction edge over the channel's valence edge is 0.38 eV below one group's measured value, and the barrier for holes is within 0.1 eV of one group's measured value. This design may miss by another amount.", "quench_ps": 14.4, "partly_crystallised": false, "strongest_bragg_peak_of_the_cations": 0.381, "barriers_ev": {"electrons": -0.945, "holes": 1.417}, "r2scan_gap_at_one_k_point_ev": 1.802, "largest_force_left_ev_angstrom": 0.094, "structure_from_learned_potential": {"lattice_angstrom": [[9.567, 5.524, 0.0], [-9.567, 5.524, 0.0], [0.0, 0.0, 46.543]], "sites_fractional": [["Ga", 0.0037, 0.5001, 0.6016], ["Ga", 0.1693, 0.8336, 0.6019], ["Ga", 0.0028, 0.0044, 0.6026], ["Ga", 0.1688, 0.3329, 0.6028], ["Ga", 0.335, 0.6673, 0.6023], ["Ga", 0.3372, 0.1651, 0.6029], ["Ga", 0.5041, 0.4996, 0.6036], ["Ga", 0.6699, 0.8338, 0.6023], ["Ga", 0.4997, 0.9995, 0.6027], ["Ga", 0.6701, 0.3329, 0.6031], ["Ga", 0.8367, 0.6656, 0.6031], ["Ga", 0.8346, 0.1669, 0.6015], ["N", 0.1695, 0.6665, 0.588], ["N", 0.3341, 0.9996, 0.5882], ["N", 0.1716, 0.1682, 0.5891], ["N", 0.337, 0.5001, 0.5897], ["N", 0.5022, 0.8338, 0.5891], ["N", 0.504, 0.3342, 0.5893], ["N", 0.6696, 0.6648, 0.5892], ["N", 0.8346, 0.0004, 0.5883], ["N", 0.6665, 0.1659, 0.5889], ["N", 0.8352, 0.4993, 0.5889], ["N", 0.001, 0.8348, 0.5896], ["N", 0.0039, 0.3335, 0.5883], ["Ga", 0.1671, 0.6666, 0.5467], ["Ga", 0.3334, 0.0001, 0.5469], ["Ga", 0.1675, 0.1669, 0.5473], ["Ga", 0.3339, 0.4999, 0.5475], ["Ga", 0.5003, 0.8336, 0.5473], ["Ga", 0.5007, 0.3337, 0.5475], ["Ga", 0.667, 0.666, 0.5474], ["Ga", 0.8334, 0.9999, 0.5469], ["Ga", 0.6664, 0.1666, 0.5472], ["Ga", 0.8333, 0.4998, 0.5471], ["Ga", 1.0, 0.8335, 0.5474], ["Ga", 0.0008, 0.3335, 0.5468], ["N", 0.0, 0.5, 0.5333], ["N", 0.1667, 0.8333, 0.5333], ["N", 0.0, 0.0, 0.5333], ["N", 0.1667, 0.3333, 0.5333], ["N", 0.3333, 0.6667, 0.5333], ["N", 0.3333, 0.1667, 0.5333], ["N", 0.5, 0.5, 0.5333], ["N", 0.6667, 0.8333, 0.5333], ["N", 0.5, 0.0, 0.5333], ["N", 0.6667, 0.3333, 0.5333], ["N", 0.8333, 0.6667, 0.5333], ["N", 0.8333, 0.1667, 0.5333], ["Ga", 0.0, 0.5, 0.4912], ["Ga", 0.1667, 0.8333, 0.4912], ["Ga", 0.0, 0.0, 0.4912], ["Ga", 0.1667, 0.3333, 0.4912], ["Ga", 0.3333, 0.6667, 0.4912], ["Ga", 0.3333, 0.1667, 0.4912], ["Ga", 0.5, 0.5, 0.4912], ["Ga", 0.6667, 0.8333, 0.4912], ["Ga", 0.5, 0.0, 0.4912], ["Ga", 0.6667, 0.3333, 0.4912], ["Ga", 0.8333, 0.6667, 0.4912], ["Ga", 0.8333, 0.1667, 0.4912], ["N", 0.1667, 0.6667, 0.4775], ["N", 0.3333, 1.0, 0.4775], ["N", 0.1667, 0.1667, 0.4775], ["N", 0.3333, 0.5, 0.4775], ["N", 0.5, 0.8333, 0.4775], ["N", 0.5, 0.3333, 0.4775], ["N", 0.6667, 0.6667, 0.4775], ["N", 0.8333, 1.0, 0.4775], ["N", 0.6667, 0.1667, 0.4775], ["N", 0.8333, 0.5, 0.4775], ["N", 0.0, 0.8333, 0.4775], ["N", 1.0, 0.3333, 0.4775], ["Ga", 0.1667, 0.6667, 0.4354], ["Ga", 0.3333, 1.0, 0.4354], ["Ga", 0.1667, 0.1667, 0.4354], ["Ga", 0.3333, 0.5, 0.4354], ["Ga", 0.5, 0.8333, 0.4354], ["Ga", 0.5, 0.3333, 0.4354], ["Ga", 0.6667, 0.6667, 0.4354], ["Ga", 0.8333, 1.0, 0.4354], ["Ga", 0.6667, 0.1667, 0.4354], ["Ga", 0.8333, 0.5, 0.4354], ["Ga", 0.0, 0.8333, 0.4354], ["Ga", 1.0, 0.3333, 0.4354], ["N", 0.0, 0.5, 0.4217], ["N", 0.1667, 0.8333, 0.4217], ["N", 0.0, 0.0, 0.4217], ["N", 0.1667, 0.3333, 0.4217], ["N", 0.3333, 0.6667, 0.4217], ["N", 0.3333, 0.1667, 0.4217], ["N", 0.5, 0.5, 0.4217], ["N", 0.6667, 0.8333, 0.4217], ["N", 0.5, 0.0, 0.4217], ["N", 0.6667, 0.3333, 0.4217], ["N", 0.8333, 0.6667, 0.4217], ["N", 0.8333, 0.1667, 0.4217], ["Ga", 0.0, 0.5, 0.3796], ["Ga", 0.1667, 0.8333, 0.3796], ["Ga", 0.0, 0.0, 0.3796], ["Ga", 0.1667, 0.3333, 0.3796], ["Ga", 0.3333, 0.6667, 0.3796], ["Ga", 0.3333, 0.1667, 0.3796], ["Ga", 0.5, 0.5, 0.3796], ["Ga", 0.6667, 0.8333, 0.3796], ["Ga", 0.5, 0.0, 0.3796], ["Ga", 0.6667, 0.3333, 0.3796], ["Ga", 0.8333, 0.6667, 0.3796], ["Ga", 0.8333, 0.1667, 0.3796], ["N", 0.1667, 0.6667, 0.3659], ["N", 0.3333, 1.0, 0.3659], ["N", 0.1667, 0.1667, 0.3659], ["N", 0.3333, 0.5, 0.3659], ["N", 0.5, 0.8333, 0.3659], ["N", 0.5, 0.3333, 0.3659], ["N", 0.6667, 0.6667, 0.3659], ["N", 0.8333, 1.0, 0.3659], ["N", 0.6667, 0.1667, 0.3659], ["N", 0.8333, 0.5, 0.3659], ["N", 0.0, 0.8333, 0.3659], ["N", 1.0, 0.3333, 0.3659], ["H", 0.3333, 1.0, 0.344], ["H", 0.1667, 0.1667, 0.344], ["H", 0.3333, 0.5, 0.344], ["H", 0.5, 0.8333, 0.344], ["H", 0.6667, 0.6667, 0.344], ["H", 0.6667, 0.1667, 0.344], ["H", 0.8333, 0.5, 0.344], ["H", 0.0, 0.8333, 0.344], ["H", 1.0, 0.3333, 0.344], ["Ga", 0.9956, 0.4919, 0.9993], ["Ga", 0.1637, 0.8303, 0.0007], ["Ga", 0.995, 0.9946, 0.0017], ["Ga", 0.1672, 0.3288, 0.0008], ["Ga", 0.3299, 0.6616, 0.998], ["Ga", 0.3294, 0.1601, 0.0012], ["Ga", 0.499, 0.4963, 0.0006], ["Ga", 0.6613, 0.8231, 0.9987], ["Ga", 0.4959, 0.9934, 0.9984], ["Ga", 0.6663, 0.3234, 0.9999], ["Ga", 0.8301, 0.6624, 0.9994], ["Ga", 0.8284, 0.1591, 0.0013], ["N", 0.163, 0.6611, 0.0128], ["N", 0.3326, 0.9951, 0.0143], ["N", 0.1637, 0.1616, 0.0148], ["N", 0.3327, 0.4982, 0.0137], ["N", 0.4964, 0.8272, 0.0126], ["N", 0.4991, 0.3284, 0.0133], ["N", 0.6643, 0.6613, 0.0142], ["N", 0.8265, 0.9914, 0.0139], ["N", 0.6618, 0.1569, 0.0145], ["N", 0.83, 0.4944, 0.0133], ["N", 0.9966, 0.8278, 0.0143], ["N", 0.9975, 0.3268, 0.0139], ["Ga", 0.1665, 0.6657, 0.0551], ["Ga", 0.3339, 0.9994, 0.0558], ["Ga", 0.1665, 0.1663, 0.0562], ["Ga", 0.3336, 0.5006, 0.0555], ["Ga", 0.4997, 0.8327, 0.0548], ["Ga", 0.5003, 0.333, 0.0554], ["Ga", 0.6668, 0.6665, 0.0557], ["Ga", 0.832, 0.9985, 0.0557], ["Ga", 0.6656, 0.1651, 0.0559], ["Ga", 0.833, 0.4995, 0.0552], ["Ga", 0.9995, 0.8322, 0.0559], ["Ga", 0.9997, 0.3328, 0.0556], ["N", 0.0, 0.5, 0.0696], ["N", 0.1667, 0.8333, 0.0696], ["N", 0.0, 0.0, 0.0696], ["N", 0.1667, 0.3333, 0.0696], ["N", 0.3333, 0.6667, 0.0696], ["N", 0.3333, 0.1667, 0.0696], ["N", 0.5, 0.5, 0.0696], ["N", 0.6667, 0.8333, 0.0696], ["N", 0.5, 0.0, 0.0696], ["N", 0.6667, 0.3333, 0.0696], ["N", 0.8333, 0.6667, 0.0696], ["N", 0.8333, 0.1667, 0.0696], ["Ga", 0.0, 0.5, 0.1116], ["Ga", 0.1667, 0.8333, 0.1116], ["Ga", 0.0, 0.0, 0.1116], ["Ga", 0.1667, 0.3333, 0.1116], ["Ga", 0.3333, 0.6667, 0.1116], ["Ga", 0.3333, 0.1667, 0.1116], ["Ga", 0.5, 0.5, 0.1116], ["Ga", 0.6667, 0.8333, 0.1116], ["Ga", 0.5, 0.0, 0.1116], ["Ga", 0.6667, 0.3333, 0.1116], ["Ga", 0.8333, 0.6667, 0.1116], ["Ga", 0.8333, 0.1667, 0.1116], ["N", 0.1667, 0.6667, 0.1254], ["N", 0.3333, 1.0, 0.1254], ["N", 0.1667, 0.1667, 0.1254], ["N", 0.3333, 0.5, 0.1254], ["N", 0.5, 0.8333, 0.1254], ["N", 0.5, 0.3333, 0.1254], ["N", 0.6667, 0.6667, 0.1254], ["N", 0.8333, 1.0, 0.1254], ["N", 0.6667, 0.1667, 0.1254], ["N", 0.8333, 0.5, 0.1254], ["N", 0.0, 0.8333, 0.1254], ["N", 1.0, 0.3333, 0.1254], ["Ga", 0.1667, 0.6667, 0.1674], ["Ga", 0.3333, 1.0, 0.1674], ["Ga", 0.1667, 0.1667, 0.1674], ["Ga", 0.3333, 0.5, 0.1674], ["Ga", 0.5, 0.8333, 0.1674], ["Ga", 0.5, 0.3333, 0.1674], ["Ga", 0.6667, 0.6667, 0.1674], ["Ga", 0.8333, 1.0, 0.1674], ["Ga", 0.6667, 0.1667, 0.1674], ["Ga", 0.8333, 0.5, 0.1674], ["Ga", 0.0, 0.8333, 0.1674], ["Ga", 1.0, 0.3333, 0.1674], ["N", 0.0, 0.5, 0.1812], ["N", 0.1667, 0.8333, 0.1812], ["N", 0.0, 0.0, 0.1812], ["N", 0.1667, 0.3333, 0.1812], ["N", 0.3333, 0.6667, 0.1812], ["N", 0.3333, 0.1667, 0.1812], ["N", 0.5, 0.5, 0.1812], ["N", 0.6667, 0.8333, 0.1812], ["N", 0.5, 0.0, 0.1812], ["N", 0.6667, 0.3333, 0.1812], ["N", 0.8333, 0.6667, 0.1812], ["N", 0.8333, 0.1667, 0.1812], ["Ga", 0.0, 0.5, 0.2232], ["Ga", 0.1667, 0.8333, 0.2232], ["Ga", 0.0, 0.0, 0.2232], ["Ga", 0.1667, 0.3333, 0.2232], ["Ga", 0.3333, 0.6667, 0.2232], ["Ga", 0.3333, 0.1667, 0.2232], ["Ga", 0.5, 0.5, 0.2232], ["Ga", 0.6667, 0.8333, 0.2232], ["Ga", 0.5, 0.0, 0.2232], ["Ga", 0.6667, 0.3333, 0.2232], ["Ga", 0.8333, 0.6667, 0.2232], ["Ga", 0.8333, 0.1667, 0.2232], ["N", 0.1667, 0.6667, 0.237], ["N", 0.3333, 1.0, 0.237], ["N", 0.1667, 0.1667, 0.237], ["N", 0.3333, 0.5, 0.237], ["N", 0.5, 0.8333, 0.237], ["N", 0.5, 0.3333, 0.237], ["N", 0.6667, 0.6667, 0.237], ["N", 0.8333, 1.0, 0.237], ["N", 0.6667, 0.1667, 0.237], ["N", 0.8333, 0.5, 0.237], ["N", 0.0, 0.8333, 0.237], ["N", 1.0, 0.3333, 0.237], ["H", 0.3333, 1.0, 0.2589], ["H", 0.1667, 0.1667, 0.2589], ["H", 0.3333, 0.5, 0.2589], ["H", 0.5, 0.8333, 0.2589], ["H", 0.6667, 0.6667, 0.2589], ["H", 0.6667, 0.1667, 0.2589], ["H", 0.8333, 0.5, 0.2589], ["H", 0.0, 0.8333, 0.2589], ["H", 1.0, 0.3333, 0.2589], ["In", 0.4152, 0.8815, 0.7312], ["Ga", 0.1174, 0.1669, 0.7314], ["O", 0.9521, 0.6385, 0.7531], ["In", 0.3295, 0.3138, 0.6671], ["O", 0.0454, 0.4643, 0.7407], ["O", 0.8454, 0.1822, 0.6404], ["Ga", 0.1701, 0.9815, 0.6978], ["Ga", 0.0441, 0.1345, 0.8141], ["O", 0.9559, 0.149, 0.7457], ["O", 0.9907, 0.1366, 0.9114], ["O", 0.3447, 0.4964, 0.6913], ["O", 0.5528, 0.2037, 0.91], ["O", 0.1715, 0.8163, 0.6408], ["In", 0.9298, 0.294, 0.7705], ["Ga", 0.1009, 0.6415, 0.8241], ["O", 0.973, 0.4636, 0.9602], ["Ga", 0.3643, 0.5173, 0.7314], ["In", 0.3189, 0.4936, 0.9342], ["O", 0.6479, 0.2814, 0.9612], ["O", 0.0228, 0.0884, 0.8523], ["O", 0.3395, 0.9905, 0.69], ["Ga", 0.152, 0.0015, 0.9465], ["Ga", 0.3536, 0.3089, 0.7809], ["O", 0.5148, 0.3031, 0.7734], ["O", 0.1694, 0.8531, 0.9613], ["O", 0.1396, 0.0094, 0.737], ["O", 0.506, 0.0895, 0.7462], ["O", 0.9025, 0.28, 0.856], ["O", 0.8152, 0.1452, 0.9612], ["O", 0.3374, 0.6613, 0.7407], ["O", 0.7837, 0.3644, 0.7547], ["O", 0.3002, 0.3836, 0.8572], ["O", 0.5071, 0.4956, 0.6443], ["O", 0.2782, 0.3301, 0.7451], ["Ga", 0.0181, 0.4408, 0.8796], ["O", 0.6806, 0.489, 0.9199], ["Ga", 0.8373, 0.3187, 0.6643], ["O", 0.4775, 0.9952, 0.642], ["O", 0.6787, 0.6775, 0.6891], ["O", 0.3153, 0.1527, 0.9615], ["Ga", 0.9026, 0.4973, 0.725], ["O", 0.0711, 0.305, 0.8018], ["Ga", 0.4499, 0.0877, 0.8786], ["O", 0.0027, 0.5008, 0.641], ["In", 0.2476, 0.9991, 0.8183], ["O", 0.9965, 0.997, 0.9622], ["O", 0.6386, 0.9494, 0.7329], ["In", 0.9077, 0.5718, 0.9334], ["Ga", 0.5515, 0.1516, 0.7838], ["O", 0.4943, 0.6054, 0.9079], ["O", 0.8711, 0.016, 0.7989], ["O", 0.4873, 0.8493, 0.6876], ["O", 0.8494, 0.6606, 0.6436], ["O", 0.6655, 0.8006, 0.9593], ["Ga", 0.1734, 0.6335, 0.758], ["O", 0.8636, 0.4303, 0.8975], ["O", 0.9317, 0.7216, 0.861], ["Ga", 0.9815, 0.1612, 0.6637], ["Ga", 0.8144, 0.5141, 0.7796], ["Ga", 0.0449, 0.8366, 0.7573], ["O", 0.6922, 0.0084, 0.8464], ["O", 0.6784, 0.327, 0.6436], ["Ga", 0.8855, 0.726, 0.8212], ["O", 0.4989, 0.299, 0.6887], ["O", 0.9144, 0.5635, 0.8137], ["In", 0.9955, 0.3014, 0.9399], ["Ga", 0.7168, 0.8975, 0.8213], ["O", 0.3598, 0.1727, 0.6421], ["Ga", 0.4533, 0.466, 0.881], ["Ga", 0.6804, 0.3773, 0.8871], ["In", 0.1391, 0.8369, 0.8814], ["O", 0.3587, 0.9122, 0.8945], ["O", 0.7352, 0.2071, 0.7977], ["Ga", 0.4963, 0.1474, 0.6648], ["O", 0.628, 0.5024, 0.8667], ["In", 0.8534, 0.8473, 0.666], ["O", 0.102, 0.6875, 0.9125], ["Ga", 0.6749, 0.0104, 0.6951], ["In", 0.3058, 0.8141, 0.9349], ["In", 0.8554, 0.0943, 0.8773], ["In", 0.5078, 0.6806, 0.6667], ["Ga", 0.7146, 0.6587, 0.7274], ["O", 0.7148, 0.496, 0.7203], ["O", 0.9994, 0.023, 0.6417], ["O", 0.1912, 0.5999, 0.7961], ["O", 0.6755, 0.8194, 0.6411], ["In", 0.4933, 0.3126, 0.9406], ["O", 0.8387, 0.0122, 0.6869], ["O", 0.128, 0.4258, 0.9074], ["O", 0.1741, 0.3367, 0.9616], ["O", 0.1778, 0.6821, 0.6857], ["In", 0.184, 0.1742, 0.8838], ["O", 0.3219, 0.6599, 0.9579], ["Ga", 0.7627, 0.6949, 0.8748], ["O", 0.2155, 0.8162, 0.7513], ["O", 0.8216, 0.6619, 0.9601], ["In", 0.1613, 0.497, 0.6697], ["O", 0.7097, 0.0521, 0.9115], ["O", 0.9891, 0.3124, 0.6849], ["O", 0.4901, 0.9813, 0.9582], ["O", 0.8818, 0.4941, 0.6855], ["O", 0.6145, 0.8044, 0.7893], ["O", 0.1684, 0.3275, 0.6432], ["O", 0.3368, 0.6694, 0.6425], ["O", 0.7489, 0.7682, 0.8388], ["In", 0.6814, 0.4928, 0.6704], ["In", 0.7872, 0.9464, 0.7578], ["Ga", 0.0231, 0.6746, 0.664], ["O", 0.6667, 0.1742, 0.6877], ["Ga", 0.6406, 0.1279, 0.9388], ["O", 0.1547, 0.1524, 0.6919], ["O", 0.4996, 0.4951, 0.9603], ["O", 0.5448, 0.5881, 0.746], ["O", 0.6119, 0.2289, 0.858], ["O", 0.4426, 0.0361, 0.8104], ["Ga", 0.3289, 0.8371, 0.6639], ["Ga", 0.6574, 0.6448, 0.9369], ["Ga", 0.5718, 0.6227, 0.786], ["O", 0.8564, 0.815, 0.7432], ["O", 0.213, 0.155, 0.7993], ["O", 0.4022, 0.4795, 0.7981], ["O", 0.731, 0.6117, 0.7923], ["O", 0.0109, 0.8191, 0.6871], ["O", 0.1401, 0.5477, 0.8518], ["O", 0.1382, 0.991, 0.9079], ["Ga", 0.7297, 0.1916, 0.837], ["O", 0.0322, 0.8587, 0.7973], ["O", 0.1883, 0.8142, 0.8391], ["In", 0.5738, 0.2831, 0.7292], ["In", 0.236, 0.4669, 0.8245], ["In", 0.8218, 0.9652, 0.936], ["O", 0.2995, 0.0897, 0.8606], ["O", 0.7789, 0.7837, 0.9085], ["O", 0.356, 0.3226, 0.9089]]}, "structure_after_r2scan": {"lattice_angstrom": [[9.567, 5.524, 0.0], [-9.567, 5.524, 0.0], [0.0, 0.0, 46.543]], "sites_fractional": [["Ga", 0.004, 0.5027, 0.6017], ["Ga", 0.1697, 0.8365, 0.6019], ["Ga", 0.0039, 0.0081, 0.6027], ["Ga", 0.1694, 0.336, 0.6028], ["Ga", 0.3354, 0.6703, 0.6022], ["Ga", 0.3379, 0.1679, 0.6032], ["Ga", 0.5048, 0.5027, 0.6035], ["Ga", 0.6708, 0.8372, 0.602], ["Ga", 0.5004, 0.0028, 0.6029], ["Ga", 0.6708, 0.3367, 0.6029], ["Ga", 0.8377, 0.6691, 0.6031], ["Ga", 0.8352, 0.17, 0.6017], ["N", 0.1697, 0.6691, 0.5882], ["N", 0.3347, 0.0025, 0.5883], ["N", 0.1728, 0.1714, 0.5893], ["N", 0.3378, 0.5031, 0.5898], ["N", 0.5028, 0.837, 0.5892], ["N", 0.5044, 0.3369, 0.5894], ["N", 0.6705, 0.6679, 0.5893], ["N", 0.8359, 0.004, 0.5884], ["N", 0.6672, 0.1691, 0.5891], ["N", 0.8361, 0.5027, 0.589], ["N", 0.0018, 0.8382, 0.5897], ["N", 0.0046, 0.3364, 0.5884], ["Ga", 0.1671, 0.6669, 0.5467], ["Ga", 0.3335, 0.0005, 0.5469], ["Ga", 0.1677, 0.1674, 0.5473], ["Ga", 0.334, 0.5003, 0.5474], ["Ga", 0.5004, 0.8341, 0.5472], ["Ga", 0.5006, 0.3339, 0.5474], ["Ga", 0.6671, 0.6664, 0.5473], ["Ga", 0.8337, 0.0005, 0.5469], ["Ga", 0.6664, 0.1669, 0.5472], ["Ga", 0.8334, 0.5003, 0.5471], ["Ga", 0.0, 0.834, 0.5474], ["Ga", 0.0009, 0.3338, 0.5468], ["N", 0.0, 0.5, 0.5333], ["N", 0.1667, 0.8333, 0.5333], ["N", 0.0, 0.0, 0.5333], ["N", 0.1667, 0.3333, 0.5333], ["N", 0.3333, 0.6667, 0.5333], ["N", 0.3333, 0.1667, 0.5333], ["N", 0.5, 0.5, 0.5333], ["N", 0.6667, 0.8333, 0.5333], ["N", 0.5, 0.0, 0.5333], ["N", 0.6667, 0.3333, 0.5333], ["N", 0.8333, 0.6667, 0.5333], ["N", 0.8333, 0.1667, 0.5333], ["Ga", 0.0, 0.5, 0.4912], ["Ga", 0.1667, 0.8333, 0.4912], ["Ga", 0.0, 0.0, 0.4912], ["Ga", 0.1667, 0.3333, 0.4912], ["Ga", 0.3333, 0.6667, 0.4912], ["Ga", 0.3333, 0.1667, 0.4912], ["Ga", 0.5, 0.5, 0.4912], ["Ga", 0.6667, 0.8333, 0.4912], ["Ga", 0.5, 0.0, 0.4912], ["Ga", 0.6667, 0.3333, 0.4912], ["Ga", 0.8333, 0.6667, 0.4912], ["Ga", 0.8333, 0.1667, 0.4912], ["N", 0.1667, 0.6667, 0.4775], ["N", 0.3333, 1.0, 0.4775], ["N", 0.1667, 0.1667, 0.4775], ["N", 0.3333, 0.5, 0.4775], ["N", 0.5, 0.8333, 0.4775], ["N", 0.5, 0.3333, 0.4775], ["N", 0.6667, 0.6667, 0.4775], ["N", 0.8333, 1.0, 0.4775], ["N", 0.6667, 0.1667, 0.4775], ["N", 0.8333, 0.5, 0.4775], ["N", 0.0, 0.8333, 0.4775], ["N", 1.0, 0.3333, 0.4775], ["Ga", 0.1667, 0.6667, 0.4354], ["Ga", 0.3333, 1.0, 0.4354], ["Ga", 0.1667, 0.1667, 0.4354], ["Ga", 0.3333, 0.5, 0.4354], ["Ga", 0.5, 0.8333, 0.4354], ["Ga", 0.5, 0.3333, 0.4354], ["Ga", 0.6667, 0.6667, 0.4354], ["Ga", 0.8333, 1.0, 0.4354], ["Ga", 0.6667, 0.1667, 0.4354], ["Ga", 0.8333, 0.5, 0.4354], ["Ga", 0.0, 0.8333, 0.4354], ["Ga", 1.0, 0.3333, 0.4354], ["N", 0.0, 0.5, 0.4217], ["N", 0.1667, 0.8333, 0.4217], ["N", 0.0, 0.0, 0.4217], ["N", 0.1667, 0.3333, 0.4217], ["N", 0.3333, 0.6667, 0.4217], ["N", 0.3333, 0.1667, 0.4217], ["N", 0.5, 0.5, 0.4217], ["N", 0.6667, 0.8333, 0.4217], ["N", 0.5, 0.0, 0.4217], ["N", 0.6667, 0.3333, 0.4217], ["N", 0.8333, 0.6667, 0.4217], ["N", 0.8333, 0.1667, 0.4217], ["Ga", 0.0, 0.5, 0.3796], ["Ga", 0.1667, 0.8333, 0.3796], ["Ga", 0.0, 0.0, 0.3796], ["Ga", 0.1667, 0.3333, 0.3796], ["Ga", 0.3333, 0.6667, 0.3796], ["Ga", 0.3333, 0.1667, 0.3796], ["Ga", 0.5, 0.5, 0.3796], ["Ga", 0.6667, 0.8333, 0.3796], ["Ga", 0.5, 0.0, 0.3796], ["Ga", 0.6667, 0.3333, 0.3796], ["Ga", 0.8333, 0.6667, 0.3796], ["Ga", 0.8333, 0.1667, 0.3796], ["N", 0.1667, 0.6667, 0.3659], ["N", 0.3333, 1.0, 0.3659], ["N", 0.1667, 0.1667, 0.3659], ["N", 0.3333, 0.5, 0.3659], ["N", 0.5, 0.8333, 0.3659], ["N", 0.5, 0.3333, 0.3659], ["N", 0.6667, 0.6667, 0.3659], ["N", 0.8333, 1.0, 0.3659], ["N", 0.6667, 0.1667, 0.3659], ["N", 0.8333, 0.5, 0.3659], ["N", 0.0, 0.8333, 0.3659], ["N", 1.0, 0.3333, 0.3659], ["H", 0.3333, 1.0, 0.344], ["H", 0.1667, 0.1667, 0.344], ["H", 0.3333, 0.5, 0.344], ["H", 0.5, 0.8333, 0.344], ["H", 0.6667, 0.6667, 0.344], ["H", 0.6667, 0.1667, 0.344], ["H", 0.8333, 0.5, 0.344], ["H", 0.0, 0.8333, 0.344], ["H", 1.0, 0.3333, 0.344], ["Ga", 0.9951, 0.4954, 0.9995], ["Ga", 0.1638, 0.8341, 0.0008], ["Ga", 0.9948, 0.9977, 0.0018], ["Ga", 0.1673, 0.3324, 0.0008], ["Ga", 0.3296, 0.6656, 0.9982], ["Ga", 0.3296, 0.1633, 0.0012], ["Ga", 0.4988, 0.5002, 0.0008], ["Ga", 0.6618, 0.8266, 0.9992], ["Ga", 0.4965, 0.9966, 0.9986], ["Ga", 0.6656, 0.3264, 0.0002], ["Ga", 0.8302, 0.6655, 0.9999], ["Ga", 0.8285, 0.1624, 0.0015], ["N", 0.1627, 0.6647, 0.0127], ["N", 0.3331, 0.9985, 0.0142], ["N", 0.164, 0.1649, 0.0146], ["N", 0.3326, 0.5017, 0.0137], ["N", 0.4966, 0.8303, 0.0128], ["N", 0.4987, 0.3316, 0.0133], ["N", 0.6646, 0.6642, 0.0144], ["N", 0.8269, 0.9948, 0.014], ["N", 0.662, 0.16, 0.0145], ["N", 0.8296, 0.4971, 0.0135], ["N", 0.9968, 0.8312, 0.0144], ["N", 0.9977, 0.3302, 0.0138], ["Ga", 0.1664, 0.6663, 0.0551], ["Ga", 0.334, 0.9999, 0.0558], ["Ga", 0.1665, 0.1667, 0.0561], ["Ga", 0.3335, 0.501, 0.0556], ["Ga", 0.4996, 0.8331, 0.055], ["Ga", 0.5001, 0.3333, 0.0555], ["Ga", 0.6668, 0.6667, 0.0558], ["Ga", 0.832, 0.9989, 0.0559], ["Ga", 0.6655, 0.1653, 0.056], ["Ga", 0.8329, 0.4998, 0.0554], ["Ga", 0.9995, 0.8327, 0.056], ["Ga", 0.9998, 0.3332, 0.0557], ["N", 0.0, 0.5, 0.0696], ["N", 0.1667, 0.8333, 0.0696], ["N", 0.0, 0.0, 0.0696], ["N", 0.1667, 0.3333, 0.0696], ["N", 0.3333, 0.6667, 0.0696], ["N", 0.3333, 0.1667, 0.0696], ["N", 0.5, 0.5, 0.0696], ["N", 0.6667, 0.8333, 0.0696], ["N", 0.5, 0.0, 0.0696], ["N", 0.6667, 0.3333, 0.0696], ["N", 0.8333, 0.6667, 0.0696], ["N", 0.8333, 0.1667, 0.0696], ["Ga", 0.0, 0.5, 0.1116], ["Ga", 0.1667, 0.8333, 0.1116], ["Ga", 0.0, 0.0, 0.1116], ["Ga", 0.1667, 0.3333, 0.1116], ["Ga", 0.3333, 0.6667, 0.1116], ["Ga", 0.3333, 0.1667, 0.1116], ["Ga", 0.5, 0.5, 0.1116], ["Ga", 0.6667, 0.8333, 0.1116], ["Ga", 0.5, 0.0, 0.1116], ["Ga", 0.6667, 0.3333, 0.1116], ["Ga", 0.8333, 0.6667, 0.1116], ["Ga", 0.8333, 0.1667, 0.1116], ["N", 0.1667, 0.6667, 0.1254], ["N", 0.3333, 1.0, 0.1254], ["N", 0.1667, 0.1667, 0.1254], ["N", 0.3333, 0.5, 0.1254], ["N", 0.5, 0.8333, 0.1254], ["N", 0.5, 0.3333, 0.1254], ["N", 0.6667, 0.6667, 0.1254], ["N", 0.8333, 1.0, 0.1254], ["N", 0.6667, 0.1667, 0.1254], ["N", 0.8333, 0.5, 0.1254], ["N", 0.0, 0.8333, 0.1254], ["N", 1.0, 0.3333, 0.1254], ["Ga", 0.1667, 0.6667, 0.1674], ["Ga", 0.3333, 1.0, 0.1674], ["Ga", 0.1667, 0.1667, 0.1674], ["Ga", 0.3333, 0.5, 0.1674], ["Ga", 0.5, 0.8333, 0.1674], ["Ga", 0.5, 0.3333, 0.1674], ["Ga", 0.6667, 0.6667, 0.1674], ["Ga", 0.8333, 1.0, 0.1674], ["Ga", 0.6667, 0.1667, 0.1674], ["Ga", 0.8333, 0.5, 0.1674], ["Ga", 0.0, 0.8333, 0.1674], ["Ga", 1.0, 0.3333, 0.1674], ["N", 0.0, 0.5, 0.1812], ["N", 0.1667, 0.8333, 0.1812], ["N", 0.0, 0.0, 0.1812], ["N", 0.1667, 0.3333, 0.1812], ["N", 0.3333, 0.6667, 0.1812], ["N", 0.3333, 0.1667, 0.1812], ["N", 0.5, 0.5, 0.1812], ["N", 0.6667, 0.8333, 0.1812], ["N", 0.5, 0.0, 0.1812], ["N", 0.6667, 0.3333, 0.1812], ["N", 0.8333, 0.6667, 0.1812], ["N", 0.8333, 0.1667, 0.1812], ["Ga", 0.0, 0.5, 0.2232], ["Ga", 0.1667, 0.8333, 0.2232], ["Ga", 0.0, 0.0, 0.2232], ["Ga", 0.1667, 0.3333, 0.2232], ["Ga", 0.3333, 0.6667, 0.2232], ["Ga", 0.3333, 0.1667, 0.2232], ["Ga", 0.5, 0.5, 0.2232], ["Ga", 0.6667, 0.8333, 0.2232], ["Ga", 0.5, 0.0, 0.2232], ["Ga", 0.6667, 0.3333, 0.2232], ["Ga", 0.8333, 0.6667, 0.2232], ["Ga", 0.8333, 0.1667, 0.2232], ["N", 0.1667, 0.6667, 0.237], ["N", 0.3333, 1.0, 0.237], ["N", 0.1667, 0.1667, 0.237], ["N", 0.3333, 0.5, 0.237], ["N", 0.5, 0.8333, 0.237], ["N", 0.5, 0.3333, 0.237], ["N", 0.6667, 0.6667, 0.237], ["N", 0.8333, 1.0, 0.237], ["N", 0.6667, 0.1667, 0.237], ["N", 0.8333, 0.5, 0.237], ["N", 0.0, 0.8333, 0.237], ["N", 1.0, 0.3333, 0.237], ["H", 0.3333, 1.0, 0.2589], ["H", 0.1667, 0.1667, 0.2589], ["H", 0.3333, 0.5, 0.2589], ["H", 0.5, 0.8333, 0.2589], ["H", 0.6667, 0.6667, 0.2589], ["H", 0.6667, 0.1667, 0.2589], ["H", 0.8333, 0.5, 0.2589], ["H", 0.0, 0.8333, 0.2589], ["H", 1.0, 0.3333, 0.2589], ["In", 0.4138, 0.9016, 0.7295], ["Ga", 0.1177, 0.1826, 0.7313], ["O", 0.945, 0.6563, 0.7525], ["In", 0.3319, 0.3238, 0.667], ["O", 0.0486, 0.4851, 0.742], ["O", 0.847, 0.1913, 0.6407], ["Ga", 0.1716, 0.994, 0.6983], ["Ga", 0.0431, 0.151, 0.814], ["O", 0.9582, 0.1672, 0.7461], ["O", 0.9887, 0.1463, 0.9112], ["O", 0.3468, 0.5082, 0.6913], ["O", 0.5534, 0.2135, 0.91], ["O", 0.1722, 0.8242, 0.6409], ["In", 0.9304, 0.3118, 0.7709], ["Ga", 0.1023, 0.6577, 0.8241], ["O", 0.9707, 0.4707, 0.9603], ["Ga", 0.3667, 0.5342, 0.7311], ["In", 0.3185, 0.5033, 0.9343], ["O", 0.644, 0.2849, 0.9615], ["O", 0.0211, 0.1032, 0.8521], ["O", 0.3401, 0.9974, 0.6913], ["Ga", 0.1507, 0.0085, 0.9464], ["Ga", 0.3533, 0.3263, 0.781], ["O", 0.5143, 0.3198, 0.7737], ["O", 0.1688, 0.8603, 0.9613], ["O", 0.1385, 0.0242, 0.7374], ["O", 0.5042, 0.1063, 0.7466], ["O", 0.8991, 0.293, 0.8569], ["O", 0.8148, 0.1513, 0.9613], ["O", 0.3441, 0.6811, 0.7406], ["O", 0.785, 0.3827, 0.7546], ["O", 0.2987, 0.3978, 0.8572], ["O", 0.509, 0.5044, 0.6444], ["O", 0.277, 0.347, 0.7454], ["Ga", 0.018, 0.4544, 0.8798], ["O", 0.6775, 0.4968, 0.9206], ["Ga", 0.8416, 0.3311, 0.6642], ["O", 0.4773, 0.0049, 0.6422], ["O", 0.6801, 0.6919, 0.6891], ["O", 0.3143, 0.1593, 0.9614], ["Ga", 0.9067, 0.5155, 0.7253], ["O", 0.0695, 0.3224, 0.8025], ["Ga", 0.4498, 0.1016, 0.8783], ["O", 0.0018, 0.506, 0.6412], ["In", 0.2468, 0.0152, 0.8181], ["O", 0.9955, 0.0034, 0.9623], ["O", 0.6379, 0.9688, 0.7325], ["In", 0.9114, 0.5848, 0.9336], ["Ga", 0.55, 0.168, 0.7842], ["O", 0.4929, 0.6169, 0.908], ["O", 0.8695, 0.0337, 0.7988], ["O", 0.4902, 0.86, 0.687], ["O", 0.8514, 0.6698, 0.6439], ["O", 0.6668, 0.8075, 0.9598], ["Ga", 0.1829, 0.6526, 0.7585], ["O", 0.8645, 0.4481, 0.8972], ["O", 0.9315, 0.7367, 0.8609], ["Ga", 0.9835, 0.172, 0.6635], ["Ga", 0.8141, 0.5316, 0.7796], ["Ga", 0.0438, 0.8523, 0.7575], ["O", 0.6895, 0.0246, 0.8462], ["O", 0.6793, 0.3368, 0.6437], ["Ga", 0.8852, 0.7427, 0.8214], ["O", 0.4997, 0.309, 0.6888], ["O", 0.9174, 0.5808, 0.8132], ["In", 0.9942, 0.3098, 0.9399], ["Ga", 0.7155, 0.9142, 0.8212], ["O", 0.3612, 0.1801, 0.6426], ["Ga", 0.4519, 0.4782, 0.881], ["Ga", 0.6803, 0.3914, 0.8873], ["In", 0.1404, 0.8497, 0.8813], ["O", 0.3595, 0.9266, 0.8946], ["O", 0.7349, 0.227, 0.7978], ["Ga", 0.5038, 0.162, 0.6644], ["O", 0.6282, 0.5175, 0.8671], ["In", 0.8553, 0.858, 0.6659], ["O", 0.1046, 0.6997, 0.9123], ["Ga", 0.6771, 0.0219, 0.6943], ["In", 0.3069, 0.8234, 0.9348], ["In", 0.8527, 0.1055, 0.8772], ["In", 0.5095, 0.6911, 0.6663], ["Ga", 0.7164, 0.6745, 0.7273], ["O", 0.7132, 0.5106, 0.7195], ["O", 0.001, 0.0324, 0.6418], ["O", 0.198, 0.6198, 0.7966], ["O", 0.6777, 0.8293, 0.641], ["In", 0.4919, 0.3202, 0.9406], ["O", 0.8417, 0.0233, 0.6872], ["O", 0.1264, 0.4359, 0.9075], ["O", 0.173, 0.3462, 0.9616], ["O", 0.1795, 0.6923, 0.6858], ["In", 0.1812, 0.1852, 0.8839], ["O", 0.3203, 0.668, 0.9581], ["Ga", 0.7624, 0.7093, 0.8748], ["O", 0.2144, 0.8309, 0.7516], ["O", 0.8218, 0.6682, 0.9606], ["In", 0.1638, 0.5072, 0.6694], ["O", 0.7072, 0.0586, 0.9115], ["O", 0.9919, 0.3234, 0.6852], ["O", 0.4897, 0.9866, 0.9583], ["O", 0.8846, 0.507, 0.686], ["O", 0.6139, 0.8203, 0.7893], ["O", 0.1694, 0.3352, 0.6434], ["O", 0.3369, 0.6764, 0.6425], ["O", 0.751, 0.7889, 0.8395], ["In", 0.6828, 0.5045, 0.6705], ["In", 0.7858, 0.965, 0.7575], ["Ga", 0.0246, 0.6857, 0.6645], ["O", 0.67, 0.186, 0.6872], ["Ga", 0.6382, 0.1345, 0.9388], ["O", 0.1579, 0.1649, 0.6921], ["O", 0.498, 0.5026, 0.9605], ["O", 0.546, 0.6019, 0.7461], ["O", 0.6107, 0.2463, 0.8578], ["O", 0.4423, 0.0517, 0.8109], ["Ga", 0.33, 0.8471, 0.6638], ["Ga", 0.6573, 0.6526, 0.9374], ["Ga", 0.5721, 0.6394, 0.7858], ["O", 0.8536, 0.8316, 0.7438], ["O", 0.2133, 0.1729, 0.7996], ["O", 0.4029, 0.4966, 0.7983], ["O", 0.7287, 0.6254, 0.7936], ["O", 0.0132, 0.831, 0.6876], ["O", 0.1386, 0.5624, 0.8519], ["O", 0.1347, 0.0006, 0.9079], ["Ga", 0.7287, 0.2083, 0.837], ["O", 0.0314, 0.8761, 0.7975], ["O", 0.1889, 0.8302, 0.8389], ["In", 0.5749, 0.3004, 0.7298], ["In", 0.2374, 0.4834, 0.8247], ["In", 0.821, 0.9736, 0.9361], ["O", 0.2981, 0.103, 0.8608], ["O", 0.7792, 0.7924, 0.9092], ["O", 0.3558, 0.3326, 0.9086]]}, "definitions": "The barrier for holes is the channel's valence edge less the insulator's, and that for electrons is the insulator's conduction edge less the channel's. By our own rule, the glass's valence edge passes over one filled level for every 20 anions, which in oxides usually puts it 0.2 to 0.7 eV under the highest, and with nitrogen can put it further. Its conduction edge passes over up to as many empty levels that are spread over fewer than ten atoms.", "run_times": ["r²SCAN and HSE06 on the channel's crystal (4 atoms): 11 s on 16 vCPUs (Intel Xeon).", "melt, quench and vibrations of the glass with PET-MAD, 6 runs (120 atoms): 1,058 to 2,500 s each on 4 vCPUs (AMD EPYC, Intel Xeon).", "r²SCAN relaxation of the glass in the DFT code, 6 runs (120 atoms): 243 to 666 s each on 16 vCPUs (Intel Xeon).", "levels of the glass in the DFT code, once with HSE06 and twice with dielectric-dependent PBE0, 6 runs (120 atoms): 557 to 1,065 s each on 16 vCPUs (Intel Xeon).", "melt and quench of the insulator on the channel with PET-MAD, 10 runs (302 atoms): 634 to 1,747 s each on 16 vCPUs (AMD EPYC, Intel Xeon).", "r²SCAN relaxation of the stack in the DFT code, 10 runs (392 atoms): 333 to 2,398 s each on 16 vCPUs (Intel Xeon)."]}